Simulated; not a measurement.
{"formula": "Ti4CoIn3", "space_group": "P4/mmm", "property": "Bader charges", "method": {"name": "r²SCAN, with Bader's analysis of the density", "program": "our DFT code", "known_error": "In our tests on over 100 crystals, our DFT code's and VASP's mean charges of an element differed by 0.01 e in the median, and by about 0.3 e at most, in perchlorates, where our DFT code's match a calculation with all the electrons."}, "notes": ["Sites are numbered by element in the order of the structure's list, and are given only where an element's atoms differ by 0.05 e or more.", "A Bader charge is not an oxidation state: in a salt it's usually smaller, and in an alloy it also counts how the atoms share the space.", "Our own script averages the atoms' charges, and gives any maximum of the density on a bond between two like atoms of a non-metal or metalloid to those atoms.", "Electrons between the atoms, as in an electride, count as an atom's unless the density has a maximum there.", "The remaining notes are on the crystal's structure and ground state.", "r²SCAN puts the magnetic metals Cr, Fe and Co too low in energy beside many of their compounds, so one that has been made can seem unstable, most of all where that element is among its competing phases.", "r²SCAN can give a metal moments that are too large, or that the real one lacks, and can choose the wrong order."], "caution": "The crystal's structure or ground state is in some doubt; see the notes after the results.", "values": {"mean_charges_e": {"Ti": 0.97, "Co": -1.37, "In": -0.83}, "charges_of_unlike_sites_e": {"Ti1": 1.09, "Ti2": 0.85}, "mean_basin_volumes_Å3": {"Ti": 12.9, "Co": 17.7, "In": 23.9}}, "structure": {"cell": {"a": 2.976, "c": 15.913}, "sites": [["Ti", "2g", 0, 0, 0.0949], ["Ti", "2g", 0, 0, 0.366], ["Co", "1c", 0.5, 0.5, 0], ["In", "1d", 0.5, 0.5, 0.5], ["In", "2h", 0.5, 0.5, 0.2327]], "relaxed_in": "r²SCAN", "starting_structure": "a calculated one from the Alexandria database"}, "ground_state": {"method": "r²SCAN", "program": "our DFT code", "energy_above_hull_meV_per_atom": 47, "magnetic_order": "ferrimagnetic"}, "notes_on_the_results": {"notes": ["The remaining notes are on the crystal's structure and ground state.", "Against the structure on which the magnetic orders were first compared, the lowest one's relaxation strains the crystal by up to 2.1%."]}, "run_times": {"this_property": ["Our DFT code, r²SCAN single point with Bader charges (16 atoms, 392 k-points, spin-polarised): 1.8 min on 16 vCPUs (AMD EPYC)."]}}